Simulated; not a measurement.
{"material": "amorphous Si₄₀B₃₉Al₂₁ oxynitride with 19% N", "family": "silicate glasses and oxynitrides", "design": {"base": "Si", "second": "B", "second_percent": 39, "third": "Al", "third_percent": 21, "fourth": null, "fourth_percent": 0, "nitrogen": 19}, "nominal_atomic_percent": {"Al": 8.23, "B": 15.28, "N": 11.56, "O": 49.27, "Si": 15.67}, "method": "One cell of this glass, which learned potentials quenched from the melt and DFT then relaxed. One cell's values scatter about the glass's. Springs kept the hot anions from pairing. So fast a quench leaves more disorder than a real glass has, and the composition may really crystallise or unmix. VASP then calculated the cells in r²SCAN+rVV10 at one k-point, without spin. A cell counts as relaxed if no force is over 0.15 eV/Å. A learned potential proposes how the ions follow a strain or a field, and directions in which it slides are pinned. That can leave one cell's modulus a fifth too high. The moduli are Voigt's averages, an upper bound. Neighbours are counted within 1.32 times the cation's usual distance to its three nearest anions, and their means are over the cations. The mean bond length averages each kind of bond's median. The formation energy is from the elements' crystals and molecules, whose runs had their own cutoff and k-meshes, with no correction. The electrons' responses are plain r²SCAN's. The spectrum is of independent electrons on a finer mesh, with the empty bands raised by HSE06's shift. Tauc's line is fitted where α is 30,000 to 200,000 per cm, and no gap is given where it ends well below the cells' lowest transitions. The index is at 633 nm, from ε∞ in a finite field, with that spectrum's dispersion.", "check_against_measurements": {"summary": "Against measurements on dense films and bulk glasses of oxides and oxynitrides, this method's mean error, and its root-mean-square error in a change, were: density 1% low and 5% (45 cases); Young's modulus 18% low and 21% (29 cases); index 1% high and 3% (34 cases); dielectric constant κ 3% low and 37% (76 cases); Tauc gap 13% low and 23% (31 cases, and 1 with no value). Over amorphous materials of all sorts, they were 1% high and 2% for 50 bond lengths, and 1% high and 13% for 53 coordination numbers. No formation energy or thermal conductivity was compared.", "properties": {"density": {"bar": "met", "least_change_taken_as_resolved": "12%"}, "Young's modulus": {"bar": "missed, with an error in a change of 21% (23% among films), against a bar of 11% and 64% for predicting no change", "least_change_taken_as_resolved": "26%"}, "refractive index": {"bar": "missed, with an error in a change of 4.1% among films, against a bar of 3.5% and 19% for predicting no change", "least_change_taken_as_resolved": "7%"}, "dielectric constant κ": {"bar": "missed, with an error in a change of 37% (45% among films), against a bar of 15% and 90% for predicting no change", "least_change_taken_as_resolved": "57%"}, "Tauc gap": {"bar": "missed, with an error in a change of 23%, against a bar of 9% and 39% for predicting no change", "least_change_taken_as_resolved": "26%"}, "mean bond length": {"bar": "missed, with an error in a change of 2.7% among films, against a bar of 2% and 22% for predicting no change", "least_change_taken_as_resolved": "4%"}, "mean coordination number": {"bar": "missed, with an error in a change of 13% (15% among films), against a bar of 10% and 69% for predicting no change", "least_change_taken_as_resolved": "17%"}}}, "caution": "Some of these results are doubtful; see the notes after them.", "atoms_in_the_cell": {"Al": 8, "B": 15, "N": 11, "O": 48, "Si": 15}, "density_g_per_cm3": 2.474, "youngs_modulus_gpa": 79.263, "mean_coordination": 3.684, "mean_bond_length_angstrom": 1.615, "formation_energy_ev_per_atom": -2.444, "static_dielectric_constant": 5.205, "refractive_index": 1.618, "tauc_gap_ev": 6.112, "bulk_modulus_gpa": 62.305, "shear_modulus_gpa": 30.771, "electronic_dielectric_constant": 2.579, "hse06_gap_between_levels_at_gamma_ev": 5.146, "failures": [], "structure_from_the_learned_potential": {"cubic_cell_side_angstrom": 10.505, "positions_angstrom": {"Al": [[10.368, 9.43, 6.813], [8.927, 8.584, 3.918], [9.079, 2.299, 3.654], [0.038, 1.495, 8.811], [0.676, 2.061, 1.268], [8.497, 9.455, 8.777], [9.388, 10.482, 1.123], [3.814, 7.785, 4.056]], "B": [[1.873, 0.089, 10.021], [3.619, 6.208, 7.76], [6.565, 3.185, 3.201], [9.163, 3.409, 10.479], [9.957, 1.859, 6.452], [5.083, 3.984, 2.522], [6.381, 10.323, 1.412], [2.618, 7.177, 1.775], [4.837, 5.815, 5.714], [5.307, 0.623, 10.143], [6.711, 7.777, 7.94], [6.7, 5.477, 7.323], [4.202, 4.32, 9.258], [1.165, 8.936, 4.431], [3.689, 2.037, 5.412]], "N": [[3.988, 1.802, 6.801], [1.109, 3.609, 2.109], [7.925, 3.155, 9.836], [10.311, 6.194, 2.741], [6.346, 3.738, 1.826], [4.681, 0.741, 8.856], [1.592, 8.188, 1.625], [3.598, 5.496, 6.468], [9.601, 2.917, 7.504], [1.842, 1.186, 9.093], [1.153, 0.295, 0.854]], "O": [[2.832, 3.046, 5.098], [1.233, 4.351, 6.632], [10.375, 8.82, 5.085], [1.514, 9.149, 7.264], [2.483, 9.404, 9.717], [3.795, 5.579, 8.945], [3.376, 3.266, 9.056], [9.647, 5.354, 5.707], [9.832, 1.942, 5.147], [3.824, 4.038, 2.069], [5.489, 10.011, 0.366], [3.789, 7.418, 2.342], [4.833, 6.529, 4.623], [9.255, 4.393, 0.897], [5.461, 3.772, 3.835], [6.048, 0.047, 6.383], [9.585, 8.808, 2.203], [3.612, 7.608, 7.802], [2.234, 5.175, 4.082], [4.215, 1.336, 4.364], [6.008, 5.286, 6.206], [7.394, 2.331, 3.762], [9.73, 8.218, 8.298], [5.829, 1.75, 0.223], [6.784, 2.102, 7.616], [8.325, 6.966, 4.185], [7.72, 4.59, 7.533], [5.917, 0.231, 2.623], [6.987, 8.683, 8.914], [7.759, 9.637, 4.558], [6.76, 8.071, 6.591], [10.059, 5.527, 8.39], [5.458, 4.197, 9.784], [3.387, 10.384, 2.284], [1.485, 7.136, 9.014], [10.303, 2.629, 10.256], [6.534, 6.461, 8.259], [9.291, 4.162, 3.479], [0.017, 0.783, 7.1], [9.958, 7.089, 0.165], [8.543, 9.905, 7.017], [1.164, 10.01, 3.552], [9.45, 0.162, 9.681], [4.613, 9.264, 4.374], [7.7, 10.227, 1.158], [2.12, 8.05, 4.595], [2.189, 5.89, 1.477], [9.702, 1.491, 2.173]], "Si": [[10.204, 4.602, 7.05], [1.903, 9.819, 2.091], [3.324, 1.75, 8.439], [5.457, 1.133, 7.378], [7.22, 9.53, 6.052], [9.344, 5.756, 4.165], [4.544, 0.041, 3.454], [6.393, 3.245, 0.199], [10.414, 6.955, 9.102], [7.91, 3.118, 8.116], [2.33, 8.404, 8.41], [10.247, 4.606, 2.144], [2.493, 4.547, 5.601], [0.024, 7.524, 1.647], [2.408, 4.657, 2.528]]}}, "structure_relaxed_by_dft": {"cubic_cell_side_angstrom": 10.492, "positions_angstrom": {"Al": [[10.358, 9.42, 6.805], [8.912, 8.581, 3.909], [9.066, 2.285, 3.662], [0.04, 1.479, 8.823], [0.684, 2.057, 1.271], [8.491, 9.45, 8.773], [9.382, 10.467, 1.134], [3.817, 7.765, 4.039]], "B": [[1.881, 0.081, 10.01], [3.623, 6.202, 7.738], [6.561, 3.182, 3.222], [9.159, 3.403, 10.472], [9.947, 1.855, 6.452], [5.08, 3.977, 2.525], [6.377, 10.301, 1.419], [2.616, 7.174, 1.754], [4.843, 5.812, 5.688], [5.297, 0.605, 10.131], [6.694, 7.785, 7.932], [6.699, 5.478, 7.329], [4.198, 4.312, 9.251], [1.174, 8.915, 4.434], [3.664, 2.037, 5.401]], "N": [[3.98, 1.791, 6.785], [1.111, 3.602, 2.118], [7.922, 3.133, 9.834], [10.288, 6.187, 2.74], [6.347, 3.718, 1.838], [4.675, 0.725, 8.84], [1.585, 8.18, 1.617], [3.599, 5.501, 6.441], [9.583, 2.92, 7.488], [1.845, 1.178, 9.085], [1.146, 0.291, 0.854]], "O": [[2.787, 3.037, 5.107], [1.217, 4.383, 6.615], [10.361, 8.804, 5.081], [1.518, 9.143, 7.256], [2.505, 9.387, 9.71], [3.794, 5.571, 8.92], [3.372, 3.255, 9.048], [9.595, 5.356, 5.711], [9.837, 1.931, 5.144], [3.824, 4.018, 2.059], [5.478, 9.986, 0.377], [3.787, 7.418, 2.325], [4.849, 6.512, 4.585], [9.246, 4.393, 0.9], [5.45, 3.782, 3.851], [6.033, 0.058, 6.346], [9.58, 8.805, 2.207], [3.629, 7.604, 7.782], [2.252, 5.177, 4.062], [4.188, 1.35, 4.343], [6.005, 5.294, 6.212], [7.382, 2.323, 3.789], [9.72, 8.213, 8.281], [5.815, 1.742, 0.213], [6.776, 2.081, 7.619], [8.3, 6.969, 4.173], [7.702, 4.573, 7.546], [5.91, 0.24, 2.625], [6.969, 8.705, 8.898], [7.757, 9.652, 4.541], [6.741, 8.075, 6.576], [10.042, 5.521, 8.389], [5.454, 4.19, 9.782], [3.385, 10.382, 2.268], [1.493, 7.13, 8.988], [10.304, 2.625, 10.243], [6.54, 6.468, 8.259], [9.275, 4.149, 3.486], [0.017, 0.779, 7.111], [9.948, 7.084, 0.16], [8.529, 9.898, 7.008], [1.18, 9.999, 3.56], [9.446, 0.156, 9.685], [4.595, 9.256, 4.37], [7.694, 10.208, 1.159], [2.124, 8.018, 4.587], [2.184, 5.882, 1.456], [9.687, 1.492, 2.173]], "Si": [[10.174, 4.6, 7.043], [1.899, 9.81, 2.087], [3.32, 1.742, 8.423], [5.447, 1.124, 7.364], [7.212, 9.532, 6.032], [9.312, 5.75, 4.162], [4.533, 0.048, 3.45], [6.389, 3.235, 0.205], [10.408, 6.948, 9.088], [7.902, 3.1, 8.115], [2.349, 8.398, 8.396], [10.235, 4.599, 2.15], [2.482, 4.557, 5.587], [0.02, 7.514, 1.643], [2.41, 4.648, 2.51]]}}, "notes_on_the_results": {"known_limit": "Over the 6 cells of amorphous Si₄₀B₃₉Al₂₁ oxynitride with 19% N, 8 of the 92 B atoms have only two neighbours. The learned potential's fast quench often leaves such atoms, so boron's coordination here, and the properties that depend on it, needn't be a real glass's."}, "run_times": ["melt and quench on the learned potential PET-MAD-S 1.6 (with VASP's single points, to correct its pressure), 6 runs (97 to 102 atoms): 5,356 to 5,722 s each on 4 vCPUs (AMD EPYC).", "r²SCAN+rVV10 relaxation in VASP, 6 runs (97 to 102 atoms): 236 to 375 s each on 16 vCPUs (AMD EPYC, Intel Xeon).", "r²SCAN response to a field in VASP, 4 runs (97 to 102 atoms): 510 to 1,315 s each on 16 vCPUs (AMD EPYC, Intel Xeon).", "r²SCAN+rVV10 force constants in VASP, 4 runs (97 to 102 atoms): 432 to 638 s each on 16 vCPUs (AMD EPYC, Intel Xeon).", "r²SCAN+rVV10 elastic constants in VASP, 5 runs (97 to 102 atoms): 556 to 844 s each on 16 vCPUs (AMD EPYC, Intel Xeon).", "HSE06 levels in VASP, 4 runs (97 to 102 atoms): 74 to 162 s each on 16 vCPUs (AMD EPYC, Intel Xeon).", "r²SCAN optical spectrum in VASP, 4 runs (97 to 102 atoms): 432 to 565 s each on 16 vCPUs (AMD EPYC).", "r²SCAN+rVV10 elastic constants in VASP, with no result: 592 s on 16 vCPUs (AMD EPYC)."]}